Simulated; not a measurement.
{"formula": "Y3CuGeS7", "space_group": "P6_3", "property": "Seebeck coefficient against doping and temperature", "of": {"carriers": "holes"}, "method": {"name": "Boltzmann equation at a constant relaxation time, on r²SCAN's bands with spin–orbit coupling", "program": "The DFT code and BoltzTraP2 26.3.1", "known_error": "In our only tests with gaps over 1 eV in r²SCAN, on three oxides and TiCoSb, whose gaps reach 2.2 eV, it fell short of all 14 measured coefficients, typically by a third. Our checks add no k-points between the lines that a note describes, so a value can occasionally be off by several times what they show, above all where many bands cross near an edge, as in a supercell."}, "notes": ["Each mass is that of one parabolic band with as many holes and the same conductivity or Seebeck coefficient.", "The values without an axis are for grains of all orientations side by side.", "While one sign of carrier conducts, the coefficient depends on how the relaxation time changes with energy, and not on its length. The second set of values has scattering in proportion to the density of states, which in doped crystals missed measurements by more, nearly always falling short, and sometimes had the wrong sign.", "The highest power factor is sought among the dopings of 10¹⁷ to 10²¹ per cm³ that give the coefficient the carriers' own sign, and leave the Fermi level within 0.5 eV of the gap.", "Doping only moves the Fermi level in the static crystal's bands, which is crude at 10²¹ per cm³. Phonon drag and polarons are left out, and whether the crystal can be so doped or so heated isn't calculated.", "The remaining notes are on the crystal's structure and ground state.", "r²SCAN puts Cu's and Ag's filled d levels too high, so such a compound's gap is typically 0.6 to 1.1 eV too narrow, and can close."], "values": {"net_doping_per_cm3": [1e+18, 1e+19, 1e+20, 1e+21], "seebeck_coefficient_microvolt_per_K": {"300 K": [566, 370, 185, 45], "600 K": [661, 463, 268, 90], "900 K": [712, 514, 317, 127]}, "seebeck_coefficient_with_scattering_by_density_of_states_microvolt_per_K": {"300 K": [487, 291, 115, -24], "600 K": [591, 394, 199, 22], "900 K": [652, 454, 256, 68]}, "seebeck_coefficient_by_axis_microvolt_per_K": {"a": {"300 K": [565, 369, 184, 41], "600 K": [657, 459, 263, 82], "900 K": [704, 505, 308, 114]}, "c": {"300 K": [572, 376, 190, 73], "600 K": [687, 489, 296, 134], "900 K": [756, 558, 362, 182]}}, "conductivity_over_relaxation_time_1e18_per_ohm_m_s": {"300 K": [0.021, 0.21, 1.9, 10], "600 K": [0.012, 0.12, 1.1, 7.2], "900 K": [0.0074, 0.073, 0.71, 5.1]}, "conductivity_over_relaxation_time_by_axis_1e18_per_ohm_m_s": {"a": {"300 K": [0.028, 0.27, 2.5, 13], "600 K": [0.016, 0.16, 1.5, 9.0], "900 K": [0.0092, 0.092, 0.88, 6.2]}, "c": {"300 K": [0.008, 0.08, 0.75, 4.2], "600 K": [0.0051, 0.051, 0.49, 3.6], "900 K": [0.0037, 0.037, 0.36, 3.0]}}, "undoped_seebeck_coefficient_microvolt_per_K": {"900 K": -696}, "undoped_seebeck_coefficient_with_scattering_by_density_of_states_microvolt_per_K": {"900 K": -768}, "undoped_seebeck_coefficient_by_axis_microvolt_per_K": {"a": {"900 K": -192}, "c": {"900 K": -1154}}, "undoped_conductivity_over_relaxation_time_1e18_per_ohm_m_s": {"900 K": 1.6e-05}, "undoped_conductivity_over_relaxation_time_by_axis_1e18_per_ohm_m_s": {"a": {"900 K": 1.2e-05}, "c": {"900 K": 2.6e-05}}, "undoped_carriers_of_each_sign_per_cm3": {"900 K": 540000000000000.0}, "fermi_level_below_the_valence_band_top_eV": {"300 K": [-0.1, -0.04, 0.03, 0.14], "600 K": [-0.28, -0.17, -0.04, 0.11], "900 K": [-0.5, -0.32, -0.14, 0.06]}, "conductivity_mass_in_electron_masses": {"300 K": [1.3, 1.3, 1.5, 2.8], "600 K": [2.3, 2.3, 2.5, 3.9], "900 K": [3.8, 3.8, 4.0, 5.5]}, "seebeck_mass_in_electron_masses": {"300 K": [1.8, 1.8, 1.8, 1.5], "600 K": [1.8, 1.8, 1.8, 1.6], "900 K": [1.8, 1.8, 1.8, 1.6]}, "highest_power_factor_over_relaxation_time_1e10_W_per_m_K2_s": {"300 K": 6.8, "600 K": 9.8, "900 K": 10}, "doping_at_that_power_factor_per_cm3": {"300 K": 1e+20, "600 K": 3e+20, "900 K": 4e+20}, "seebeck_coefficient_at_that_power_factor_microvolt_per_K": {"300 K": 160, "600 K": 184, "900 K": 195}, "gap_of_these_bands_eV": 2.11}, "structure": {"cell": {"a": 9.844, "c": 5.855}, "sites": [["Y", "6c", 0.1359, 0.3582, 0], ["Cu", "2a", 0, 0, 0.0673], ["Ge", "2b", "1/3", "2/3", 0.4185], ["S", "2b", "1/3", "2/3", 0.7929], ["S", "6c", 0.0987, 0.577, 0.2593], ["S", "6c", 0.1013, 0.2581, 0.5462]], "relaxed_in": "r²SCAN", "starting_structure": "a calculated one from the Materials Project"}, "ground_state": {"method": "r²SCAN", "program": "dft", "energy_above_hull_meV_per_atom": 0, "magnetic_order": "none"}, "notes_on_the_results": {"notes": ["The bands have a gap of 2.11 eV, against a gap of 2.13 eV without spin–orbit coupling.", "Within 0.3 eV of their top, the valence bands have maxima at a point near k = (0, 0, 0.33) (2 valleys, in one spin–orbit branch), at a point near k = (0, 0, 0.3) (2 valleys, in one spin–orbit branch, 0.03 eV lower), at A (one valley, in one spin–orbit branch, 0.10 eV lower) and at Γ (one valley, in one spin–orbit branch, 0.13 eV lower). Here k is in the reciprocal axes of the conventional cell. Valleys with a barrier of under 15 meV between them count as one. Where the coupling parts the spins, a valley that is named for a point may lie beside it. Where two bands cross, the interpolation can make the crossing look like a valley.", "The sums count the calculated bands' states within 1.2 eV of the band edges, with BoltzTraP2's limit on the Fermi function's argument (fd._FD_XMAX) set to 60. For the second set, our script finds the mean squared velocity at each energy in bins of 0.005 meV, on up to eight randomly shifted k-meshes.", "BoltzTraP2 interpolated the bands from 246 k-points that symmetry leaves distinct, and misses further points near the edges by about 2 meV. The crystal's lattice planes lie up to 8.5 Å apart, so each k-point near a band edge was put on a line of 16 across the zone, at right angles to those planes. As a check, the sums were repeated with lines of half as many, with other random shifts. That changes the given tables of Seebeck coefficients and conductivities by 2% or less, with a coefficient's size taken as at least 86 μV/K and at most 500.", "The undoped values hang on the gap, and the coefficient above all on the assumption that electrons and holes have the same relaxation time. At 900 K they hold only for a perfect crystal, since a real one's defects can outnumber so few carriers. At 300 and 600 K so few carriers cross the gap that they aren't given."]}, "run_times": {"this_property": ["r²SCAN+SOC single point with band energies, 3 runs (24 atoms, 36 k-points): from 46 s (bands at 16 k-points) to 3.1 min (bands at 68 k-points) on 16 vCPUs (Intel Xeon), summing to 5.4 min.", "r²SCAN+SOC single point with band energies (24 atoms, 36 k-points, bands at 179 k-points): 6.1 min on 16 vCPUs (Intel Xeon).", "BoltzTraP2, band interpolation and Boltzmann transport, 2 runs (24 atoms, 38 bands): 35 s (142 irreducible k-points) and 36 s (246 irreducible k-points) on 4 vCPUs (AMD EPYC).", "BoltzTraP2, band interpolation and search for valleys (24 atoms, 38 bands, 73 irreducible k-points): 2 s on 4 vCPUs (AMD EPYC).", "Together these used 3.2 vCPU-hours."]}}